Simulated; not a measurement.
{"formula": "BiCrO3", "space_group": "R-3c", "property": "magnetic ground state among collinear orders", "method": {"name": "r²SCAN+U (U = 1 eV on Cr)", "program": "dft", "known_error": "On oxides and halides with a U in our tests, it told rightly whether a magnet has a net moment or is an antiferromagnet in 158 of 184, missed measured ordered moments by 0.3 μB on average, and gave an order to 10 of 11 that really have none. Its competing phases and elements may have used any of our builds. Put on one zero, their energies agreed within 0.13 meV per atom in nine of ten, but about one magnetic run in fifty ended in another state."}, "notes": ["The moments are spins alone, and a site's is that within a sphere whose radius is about 0.4 of its atom's shortest bond.", "The values with spin–orbit coupling rest on a further run, with no atom moved and the spins started along c. All the others leave it out.", "In our tests on oxides, the gap in r²SCAN with a U missed measured ones by 0.5 eV on average, and was about as often too wide as too narrow.", "With spin–orbit coupling a gap in r²SCAN+U is usually too narrow, so it needn't be nearer the real one than the gap without."], "caution": "Some of these results are doubtful; see the notes after them.", "structure": {"cell": {"a": 5.532, "c": 13.107}, "sites": [["Bi", "6a", 0, 0, 0.25], ["Cr", "6b", 0, 0, 0], ["O", "18e", 0.422, 0, 0.25]], "relaxed_in": "r²SCAN+U (U = 1 eV on Cr)", "starting_structure": "a calculated one from the Open Quantum Materials Database"}, "values": {"magnetic_order": "antiferromagnetic", "kind_of_order_is_decided_in_this_method": true, "net_moment_μB_per_formula_unit": 0.0, "site_moments_μB": {"Cr": [2.39, -2.39]}, "with_spin_orbit": {"sizes_of_spin_moments_μB": {"Cr": 2.39}}, "without_it_on_the_same_k_points": {"sizes_of_spin_moments_μB": {"Cr": 2.39}}, "list_of_orders": [{"order": "the ground state's order (spins opposed in all of the Cr–Cr pairs at 3.87 Å and none at 5.42 Å)", "energy_meV_per_magnetic_atom": -41}, {"order": "spins opposed in 2/3 of the Cr–Cr pairs at 3.87 Å and 2/3 at 5.42 Å", "energy_meV_per_magnetic_atom": -28}, {"order": "spins opposed in half of the Cr–Cr pairs at 3.87 Å and 1/3 at 5.42 Å", "energy_meV_per_magnetic_atom": -20}, {"order": "spins opposed in half of the Cr–Cr pairs at 3.87 Å and all at 5.42 Å", "energy_meV_per_magnetic_atom": -19.6}, {"order": "parallel spins", "energy_meV_per_magnetic_atom": 0}]}, "measured": ["Measured on BiCrO3 (C2/c): saturation moment per atom 0.01 μB (in a saturating field, approximate weak net moment of antiferromagnet, below 120 K)."], "ground_state": {"method": "r²SCAN+U", "program": "dft", "energy_above_hull_meV_per_atom": 48}, "notes_on_the_results": {"notes": ["By their coarse meshes of k-points, the list's energies can be several meV off.", "Another structure of this formula, one from the Materials Project in space group Pnma, lies 28 meV per atom below the crystal.", "Another structure of this formula, a measured one (COD 4004038) in space group C2/c, lies 28 meV per atom below the crystal.", "Spins are opposed in all of the Cr–Cr pairs at 3.87 Å and in none at 5.41 Å. The spins form alternating (101) layers, 2.2 Å apart. The pairs that O bridges at over 140° are Cr–O–Cr at 3.87 Å (155°), all opposed.", "This is the lowest state found from seven collinear starts. The list's distances and energies, per Cr, are from rougher runs with fewer k-points, on the structure relaxed from parallel spins. With the two compared states relaxed and with the full k-points, this state lies 43 meV per Cr below parallel spins. The list leaves out further states, from −13.8 up."]}}